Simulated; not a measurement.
{"formula": "K2AgSnF8", "space_group": "P-1", "property": "relaxed structure and formation energy", "method": {"name": "r²SCAN", "program": "dft", "known_error": "On oxides and halides in our tests, it missed measured formation enthalpies by 0.07 eV per atom and volumes by 1% on average. Its competing phases and elements may have used any of our builds. Put on one zero, their energies agreed within 0.13 meV per atom in nine of ten, but about one magnetic run in fifty ended in another state."}, "notes": ["A learned potential took the relaxation's first steps, and DFT finished it. No distortion of lower symmetry was looked for, except any that an order of spins or orbitals brings, so the crystal may be unstable against one.", "The values with spin–orbit coupling rest on a further run, with no atom moved and the spins started along c. All the others leave it out.", "The hull is built from a list of measured and predicted phases of these elements, in the same method. Most of those were relaxed by a learned potential and then loosely by DFT, which in a few left the potential's cell as it was.", "In our tests the cohesive energies of 22 transition metals missed by 0.4 eV per atom on average, and a compound carries its elements' errors in proportion.", "A label such as F1 counts that element's sites, in the structure's order.", "The formation energy is relative to bcc K, fcc Ag, grey Sn and F₂ molecules.", "Our list of phases has no other structure of this formula, so none was compared.", "Its gap is called direct or indirect in the zone of the magnetic cell, which is twice as large as the crystal's primitive cell and folds its bands.", "r²SCAN can choose the wrong magnetic order, or give one to a crystal that really has none."], "caution": "Some of these results are doubtful; see the notes after them.", "values": {"formation_energy_eV_per_atom": -2.511, "energy_above_hull_meV_per_atom": 62, "cohesive_energy_eV_per_atom": 3.75, "band_gap_eV": 1.31, "gap_is_direct": false, "least_direct_gap_eV": 1.35, "density_g_per_cm3": 3.62, "volume_Å3_per_atom": 17.44, "magnetic_order": "antiferromagnetic", "kind_of_order_is_decided_in_this_method": false, "net_moment_μB_per_formula_unit": 0.0, "formation_energy_with_spin_orbit_eV_per_atom": -2.51, "band_gap_with_spin_orbit_eV": 1.29, "dimensions_of_bonding": 3, "is_polar": false, "nearest_neighbours_Å": {"Sn–F": 1.95, "Ag–F": 2.0, "K–F": 2.56}, "neighbours": {"K": "7 F at 2.56 to 3.02 Å", "Ag": "4 F (2 at 2.00 and 2 at 2.21 Å) [AgF₄ square, uneven bonds]", "Sn": "6 F (2 at 1.95, 2 at 1.97 and 2 at 2.03 Å) [SnF₆ octahedron, angles 86 to 94°]", "F1": "1 Sn at 1.97 Å and 2 K at 2.71 and 3.02 Å", "F2": "1 Sn at 2.03 Å, 1 Ag at 2.21 Å (Sn–F–Ag 123°) and 1 K at 2.69 Å", "F3": "1 Ag at 2.00 Å and 2 K at 2.56 and 2.58 Å", "F4": "1 Sn at 1.95 Å and 2 K at 2.62 and 2.65 Å"}, "shortest_distances_of_other_pairs_Å": {"K–K": 3.66, "Ag–Sn": 3.72, "K–Sn": 3.8}, "lowest_mixture_of_other_formulas": [{"formula": "K2SnF6", "space_group": "P-3m1", "share_of_atoms": 0.75, "formation_energy_eV_per_atom": -2.989, "structure_is_from": "the Materials Project"}, {"formula": "AgF2", "space_group": "Pbca", "share_of_atoms": 0.25, "formation_energy_eV_per_atom": -1.328, "structure_is_from": "the Materials Project"}], "energy_above_that_mixture_meV_per_atom": 62}, "structure": {"cell": {"a": 4.917, "b": 5.734, "c": 7.448, "alpha": 86.91, "beta": 90.06, "gamma": 86.24}, "sites": [["K", "2i", 0.4292, 0.503, 0.7412], ["Ag", "1a", 0, 0, 0], ["Sn", "1b", 0, 0, 0.5], ["F", "2i", 0.1256, 0.2642, 0.3501], ["F", "2i", 0.1431, 0.1187, 0.7309], ["F", "2i", 0.2923, 0.7402, 0.0124], ["F", "2i", 0.3358, 0.8072, 0.4649]], "relaxed_in": "r²SCAN", "before_relaxation": {"source": "a calculated one from the Alexandria database", "space_group": "P-1", "cell": {"a": 5.075, "b": 5.824, "c": 7.605, "alpha": 86.49, "beta": 89.19, "gamma": 85.91}, "sites": [["K", "2i", 0.4404, 0.4962, 0.744], ["Ag", "1a", 0, 0, 0], ["Sn", "1b", 0, 0, 0.5], ["F", "2i", 0.1353, 0.2568, 0.3474], ["F", "2i", 0.1359, 0.124, 0.7284], ["F", "2i", 0.2875, 0.738, 0.0069], ["F", "2i", 0.3292, 0.8002, 0.472]]}}, "notes_on_the_results": {"notes": ["The lowest orders that were compared lie within 1 meV per magnetic atom of each other, so in this method the crystal would order only below about 10 K, if at all, unless other pairs of spins couple more strongly.", "Through its 4 F, Ag shares corners with 2 Sn. Through its 6 F, Sn shares corners with 2 Ag. That count leaves out K.", "The magnetic order is undecided, since the lowest states are too close to rank with confidence.", "The gap depends on the order: in r²SCAN and on the same k-points, another state, with a net moment of 1.0 μB per formula unit, has a gap that is 0.08 eV narrower.", "Without a U, the gap in r²SCAN of a compound with moments on an open d shell can be several times too narrow."]}, "run_times": {"relaxation_and_ground_state": ["The learned potential PET-MAD, first guess at the structure, which DFT may not use (12 atoms): 13 s on 4 vCPUs (Intel Xeon).", "r²SCAN single point, 6 runs (12 atoms, 48 k-points): from 12 s (light settings) to 24 s (spin-polarised) on 4 vCPUs (Intel Xeon), summing to 1.8 min.", "r²SCAN single point, 9 runs (spin-polarised): from 6 s (24 atoms, 24 k-points, light settings) to 32 s (24 atoms, 96 k-points) on 16 vCPUs (Intel Xeon), summing to 2.1 min.", "r²SCAN relaxation (12 atoms, 48 k-points, spin-polarised, 5 steps): 15 s on 16 vCPUs (Intel Xeon).", "r²SCAN single point with band energies, 3 runs (24 atoms, spin-polarised): from 21 s (16 k-points, bands at 12 k-points) to 82 s (96 k-points, bands at 113 k-points) on 16 vCPUs (Intel Xeon), summing to 2.8 min.", "r²SCAN+SOC single point with band energies (24 atoms, 16 k-points, bands at 12 k-points): 76 s on 16 vCPUs (Intel Xeon).", "Together these used 1.8 vCPU-hours."]}}